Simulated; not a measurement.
{"formula": "Nb2Pd3Se8", "space_group": "Pbam", "property": "point defect", "of": {"defect": "interstitial Nb"}, "method": {"name": "HSE06 supercell at one k-point, with the atoms held where r²SCAN left them after a search in PBEsol, and corrected for its size", "program": "VASP 6.6.1, with our DFT code for the band gap and the permittivities, and pydefect 0.10.1 for the correction"}, "notes": ["Charges from +5 to −3 were calculated, in a supercell of 78 atoms whose images lie 10.8 Å apart. There, at one mean-value k-point, away from Γ, VASP relaxed 30 defect structures with PBEsol, and then, with r²SCAN, the best at each charge that the defect held. A relaxation stops, often at its first step in the second functional, once it is predicted to gain under 4 meV more in the first or 8 meV in the second, and that gain is counted. One that runs out of steps may have up to 50 meV left. The size correction (after Kumagai and Oba) uses a static permittivity of 12.9 to 19.2 by axis.", "Each charge's spin was chosen at a k-point that splits degenerate levels, and in PBEsol unless another came close there, so a higher one may be the true one. Only its likeliest places were calculated, so a lower one may have been missed. Only the nearest neighbours are listed, so longer bonds may be left out."], "caution": "Some of these results are doubtful; see the notes after them.", "structure": {"cell": {"a": 11.029, "b": 15.384, "c": 3.592}, "sites": [["Pd", "2a", 0, 0, 0], ["Pd", "4g", 0.1398, 0.2776, 0], ["Nb", "4h", 0.2, 0.8776, 0.5], ["Se", "4g", 0.0316, 0.8427, 0], ["Se", "4g", 0.2227, 0.0011, 0], ["Se", "4h", 0.0672, 0.3756, 0.5], ["Se", "4h", 0.2341, 0.7131, 0.5]], "relaxed_in": "r²SCAN", "starting_structure": "a calculated one from the Materials Project"}, "values": {"host_band_gap_eV": 1.01, "stable_charges": [3, 2, 1, 0], "further_charges_may_be_stable": true, "transition_levels": [{"charges": "+3/+2", "above_valence_band_eV": 0.23, "below_conduction_band_eV": 0.78}, {"charges": "+2/+1", "above_valence_band_eV": null, "below_conduction_band_eV": null}, {"charges": "+1/0", "above_valence_band_eV": null, "below_conduction_band_eV": null}]}, "ground_state": {"method": "r²SCAN", "program": "our DFT code", "energy_above_hull_meV_per_atom": 0, "magnetic_order": "none"}, "notes_on_the_results": {"notes": ["VASP then ran HSE06 on six of the defect's structures and on the perfect cell, with the atoms held. Those are the states that were stable in r²SCAN or might become so, with any other spin that lay lowest in PBEsol but that neither of the two could hold, and the hybrid hasn't tested any other charge. The valence-band top is the perfect cell's highest level, moved by r²SCAN's step from its k-point to the true top, and the gap of 1.0 eV is HSE06's by our DFT code.", "A carrier is widely spread in the hybrid. In so small a cell its exchange with itself and the size correction then make its level too deep, so that isn't settled.", "As the Fermi level rises through the gap, the defect's charge goes from +3 to +2, then +1, then 0. (+3/+2) lies 0.23 eV above the valence-band top and 0.78 eV below the conduction-band bottom. (+2/+1) isn't settled, and came out 0.82 eV above the valence-band top and 0.19 eV below the conduction-band bottom. (+1/0) isn't settled: at a charge of 0, a further electron may well be held like the one before it, but this method can't show by how much. It isn't known whether the defect can turn negative.", "Counting from the valence-band top, the study from r²SCAN's energies, in the same gap, has (+3/+2) at 0.25 eV; (+2/+1) at 0.76 eV; (+1/0) at 0.96 eV.", "At a charge of +3, with two unpaired electrons and 71% of the atoms' spin on one Nb, it has 5 Se at 2.55 to 2.68 Å and 1 Pd at 3.03 Å. At a charge of +2, with three unpaired electrons and 63% of the atoms' spin on one Nb, it has 5 Se at 2.61 to 2.64 Å and 1 Pd at 3.06 Å. At a charge of +1, with two unpaired electrons and 55% of the atoms' spin on one Nb, it has 5 Se at 2.58 to 2.66 Å and 1 Pd at 3.05 Å.", "At a charge of +1 a carrier has a wide orbital, which in so small a cell gains up to 0.07 eV too much by exchange with itself, so it may be bound that much less.", "Where Nb has a partly filled d or f shell, its levels are less sure, since its structures and spins come from semilocal functionals, and a hybrid too can misplace such a shell. This method has missed carriers that trap themselves on low-spin Co in its oxides, so it may miss one on Pd here, and a level near a band edge may in truth be deeper. That near the valence-band top, and at so high a charge, (+3/+2) may not lie in the gap at all, given the error of the correction for the cell's size.", "These further numbers aren't settled. By HSE06's own states, at +5, +4, +3, +2, +1 and 0, (+1/0) lies 0.03 eV inside the conduction band. The energy of so spread an electron depends on the cell. At its one k-point, the perfect crystal's lowest empty level lies 0.30 eV above the conduction-band bottom, and the electron gains up to 0.07 eV by exchange with itself.", "In r²SCAN another spin lay about as low at a charge of +1. The hybrid may not have been run with that spin, so such a charge may be more stable than it seems here.", "The remaining notes are on the crystal's structure and ground state.", "At its size, the gap in r²SCAN is typically 20 to 40% too narrow, by our tests, and can be under half the real one."], "on_the_method": {"known_error": "This sort of defect wasn't checked systematically, but donors' levels deeper than 0.1 eV were 0.3 eV from measured ones on average, and anion vacancies' 0.5 eV."}}, "run_times": {"this_property": ["Our DFT code, r²SCAN single point (26 atoms, 20 k-points): 37 s on 4 vCPUs (Intel Xeon).", "Our DFT code, HSE06 single point with band energies (26 atoms, 24 k-points, bands at 4 k-points): 7.4 min on 32 vCPUs (Intel Xeon).", "Our DFT code, HSE06 single point (26 atoms, 24 k-points): 7.0 min on 32 vCPUs (Intel Xeon).", "Our DFT code, r²SCAN single point with band energies (26 atoms, 32 k-points, bands at 4 k-points): 84 s on 4 vCPUs (Intel Xeon).", "Our DFT code, r²SCAN DFPT Γ-point phonons, permittivity and Born charges with their ground state (26 atoms, 72 k-points, further k-points of its own for the field's response): 11 min on 16 vCPUs (Intel Xeon).", "pydefect, finite-size charge corrections, 42 runs: 2 to 4 s each on 4 vCPUs, summing to 1.7 min.", "Its runs, timed or not, include those on the perfect crystal, and the semilocal search for the defect's structures."]}}